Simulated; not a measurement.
{"formula": "NbVS2", "space_group": "Pnma", "property": "relaxed structure and formation energy", "method": {"name": "r²SCAN", "program": "dft", "known_error": "On magnetic metals in our tests, it missed measured formation enthalpies by 0.08 eV per atom and volumes by 2% on average. Its competing phases and elements may have used any of our builds. Put on one zero, their energies agreed within 0.13 meV per atom in nine of ten, but about one magnetic run in fifty ended in another state."}, "notes": ["A learned potential took the relaxation's first steps, and DFT finished it. No distortion of lower symmetry was looked for, except any that an order of spins or orbitals brings, so the crystal may be unstable against one.", "The hull is built from a list of measured and predicted phases of these elements, in the same method. Most of those were relaxed by a learned potential and then loosely by DFT, which in a few left the potential's cell as it was.", "In our tests the cohesive energies of 22 transition metals missed by 0.4 eV per atom on average, and a compound carries its elements' errors in proportion.", "The states at the Fermi level are averaged over about 0.1 eV.", "A label such as S1 counts that element's sites, in the structure's order.", "The formation energy is relative to bcc Nb, bcc V and orthorhombic S₈.", "Our list of phases has no other structure of this formula, so none was compared.", "Without a U, r²SCAN can turn an insulating sulfide or selenide with moments into a metal, as r²SCAN did GaV₄S₈ in our tests, though most such metals had no gap in HSE06 either.", "r²SCAN can give a metal moments that are too large, or that the real one lacks, and can choose the wrong order."], "values": {"formation_energy_eV_per_atom": -1.087, "energy_above_hull_meV_per_atom": 153, "cohesive_energy_eV_per_atom": 5.34, "band_gap_eV": 0.0, "states_at_fermi_level_per_eV_per_atom": 0.21, "unenhanced_sommerfeld_coefficient_mJ_per_K2_per_mol_of_atoms": 0.51, "density_g_per_cm3": 5.45, "volume_Å3_per_atom": 15.85, "magnetic_order": "antiferromagnetic", "kind_of_order_is_decided_in_this_method": true, "net_moment_μB_per_formula_unit": 0.0, "dimensions_of_bonding": 3, "is_polar": false, "nearest_neighbours_Å": {"V–S": 2.34, "Nb–S": 2.51}, "neighbours": {"Nb": "6 S (2 at 2.51, 2 at 2.52 and 2 at 2.53 Å), 3 V (1 at 3.02, 1 at 3.05 and 1 at 3.32 Å) and 4 Nb (2 at 3.25 and 2 at 3.27 Å) [NbS₆ trigonal prism]", "V": "5 S (1 at 2.34, 2 at 2.38 and 2 at 2.42 Å), 4 V (2 at 3.01 and 2 at 3.25 Å) and 3 Nb (1 at 3.02, 1 at 3.05 and 1 at 3.32 Å)", "S1": "3 V (1 at 2.34 and 2 at 2.42 Å) and 2 Nb at 2.53 Å", "S2": "2 V at 2.38 Å and 4 Nb (2 at 2.51 and 2 at 2.52 Å)"}, "lowest_mixture_of_other_formulas": [{"formula": "VS", "space_group": "P6_3/mmc", "share_of_atoms": 0.418, "formation_energy_eV_per_atom": -1.319, "structure_is_from": "the Materials Project"}, {"formula": "Nb3VS6", "space_group": "P6_322", "share_of_atoms": 0.409, "formation_energy_eV_per_atom": -1.408, "structure_is_from": "the Materials Project"}, {"formula": "Nb14S5", "space_group": "Pnma", "share_of_atoms": 0.173, "formation_energy_eV_per_atom": -0.649, "structure_is_from": "the Materials Project"}], "energy_above_that_mixture_meV_per_atom": 153}, "structure": {"cell": {"a": 5.674, "b": 3.249, "c": 13.756}, "sites": [["Nb", "4c", 0.0959, 0.25, 0.1905], ["V", "4c", 0.0664, 0.25, 0.4119], ["S", "4c", 0.2445, 0.25, 0.5653], ["S", "4c", 0.2408, 0.25, 0.8136]], "relaxed_in": "r²SCAN", "before_relaxation": {"source": "a calculated one from the Alexandria database", "space_group": "Pnma", "cell": {"a": 5.648, "b": 3.226, "c": 13.621}, "sites": [["Nb", "4c", 0.08, 0.25, 0.1901], ["V", "4c", 0.0569, 0.25, 0.4159], ["S", "4c", 0.254, 0.25, 0.5637], ["S", "4c", 0.2588, 0.25, 0.8149]]}}, "notes_on_the_results": {"notes": ["Through its 6 S, Nb shares faces with 2 Nb, edges with 2 Nb and 3 V, and corners with 4 Nb (Nb–S–Nb 133°) and 8 V. Through its 5 S, V shares edges with 3 Nb and 4 V, and corners with 8 Nb.", "It has no gap, as the valence and conduction bands overlap, by at least 0.33 eV."]}, "run_times": {"relaxation_and_ground_state": ["The learned potential PET-OMat, first guess at the structure, which DFT may not use (16 atoms): 8 s on 4 vCPUs (AMD EPYC).", "r²SCAN single point, 5 runs (16 atoms): from 10 s (180 k-points, light settings) to 22 s (32 k-points, spin-polarised) on 4 vCPUs (AMD EPYC), summing to 77 s.", "r²SCAN single point, 24 runs: from 10 s (16 atoms, 378 k-points) to 51 s (32 atoms, 96 k-points, spin-polarised, light settings) on 16 vCPUs, summing to 10 min.", "r²SCAN relaxation, 6 runs: from 12 s (16 atoms, 160 k-points, 7 steps) to 1.7 min (32 atoms, 80 k-points, spin-polarised, 6 steps) on 16 vCPUs, summing to 4.0 min.", "r²SCAN single point with band energies, 3 runs (16 atoms, 360 k-points, spin-polarised): from 35 s (bands at 20 k-points) to 72 s (bands at 178 k-points) on 16 vCPUs (AMD EPYC), summing to 2.4 min.", "Together these used 4.5 vCPU-hours."]}}